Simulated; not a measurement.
{"material": "amorphous SrTiO₃", "defect": "As in place of Ti", "method": "These results are calculated by density functional theory, in the hybrid HSE06 unless a key names another functional. The film is modelled by 6 periodic cells, with no surface, which were chosen from 8 for a low energy and a wide gap. First the learned potential PET-MAD-S 1.6 quenched them from the melt at about 60 K/ps, with springs to keep hot anions from pairing. r²SCAN then aged each by keeping whichever of over 100 local disturbances lowered it, and r²SCAN+rVV10 relaxed it to zero stress. Plain r²SCAN then relaxed its atoms once more. Each site is a random Ti atom of a cell. The film only relaxes about the defect, and isn't melted or annealed with it, so an impurity that was there during growth may be bonded otherwise. Our plane-wave PAW DFT code relaxed each charge at fixed volume and spin, first in r²SCAN (500 eV) from distorted starts and from the neighbouring charges' structures, and then in HSE06 (450 eV) from the best of those, at Γ. Spin–orbit coupling and zero-point motion are left out. Charged cells have Kumagai and Oba's correction, and vertical levels that of Gake et al., both in our own code, with the film's dielectric constants from perturbation theory in r²SCAN, at Γ in one to three of its cells.", "known_error": "In our tests, mostly on vacancies, H and main-group guests in oxides and nitrides, a site's thermodynamic level in HSE06 moved by 0.05 eV in VASP at the same structures (root mean square), by 0.2 in a cell four times as large, and by 0.2 with 60% more starts, which moved a mean of six sites by 0.1. Most hardly moved, and a few by 1 eV or more. Those starts moved HSE06's vertical levels by 0.4 eV, and formation energies in both HSE06 and r²SCAN by 0.2, apart from two sites in Si₃N₄. Where we compared them, HSE06's gaps of such cells lay from about 1.5 eV under measured ones (SiO₂ and AlN) to about 1 over (Nb₂O₅), so whether a level near an edge is in a real film's gap isn't settled.", "check_against_measurements": "In HSE06, eleven vertical levels in amorphous oxides were 0.9 eV from measured absorption, photoemission and detrapping energies (root mean square), which misses our bar of 0.6, though an absorption also has the attraction that these leave out. The error in a change was 1.2 eV, against 2.1 for predicting none. HSE06's thermodynamic levels in two silicate glasses failed against redox potentials in melts: under 80% of pairs were in order, and changes were worse than predicting none. A melt compensates each charge and these cells don't, and the errors follow the defect's charge, by about 1 eV for each unit.", "definitions": "A level is the Fermi level at which two relaxed charges are equal in energy, whatever barrier lies between them. A vertical level keeps the atoms of its first charge, and has no attraction between electron and hole. Each method's edges are its own highest filled and lowest empty levels of the same cell with nothing added. They can be tail states, and they and the film's own traps can lie on the miscoordinated atoms that a fast quench leaves. U is the level at which a charge gains an electron less that at which it loses one. It is given only at sites where every carrier is on or beside the defect, and the spin on the As changes in both steps with no bond between anions made or broken, so its mean needn't be the difference of the mean levels. A carrier counts as spread if under about half of it lies in a sphere of 15 atoms' volume. So small a cell can't hold a shallow, hydrogen-like state. A state with no unpaired electron is spin-restricted. Each method has its own state of each charge, which is the lowest that it found, except that one with a spread carrier has to be 0.7 eV lower to count, and one with a carrier trapped elsewhere 0.5 eV. Charges that weren't tried can be lower, as the film itself can trap further carriers. A bond is any contact within 0.45 Å of the covalent radii's sum that no third atom bridges at over 80°. Formation energies have the Fermi level at the method's own valence edge, and exchange atoms with black As and ω-Ti. They leave out what the glass itself gained, where undoing the defect shows a gain. If the As held all the change, its formal valence would be the charge plus 4. An atom's spin or share is that in its Voronoi cell.", "charges_tried": ["+1", "0", "−1"], "site": "6 of 6", "place_angstrom": [0.48, 11.2, 8.55], "bonds_of_the_Ti_that_was_there_in_r2scan": "O at 1.84, O at 1.85, O at 1.86, O at 1.87, O at 2.19 Å", "the_host_cells_atoms_by_number_of_bonds_in_r2scan": {"O": {"3": 15, "4": 42, "5": 6}, "Sr": {"6": 11, "7": 8, "8": 1, "9": 1}, "Ti": {"4": 4, "5": 14, "6": 3}}, "structure_before_relaxing_made_from_the_r2scan_host": {"lattice_angstrom": [[11.464, -0.147, -0.447], [-0.154, 11.948, -0.421], [-0.447, -0.413, 11.428]], "positions_angstrom": {"O1": [4.31, 3.38, 9.36], "O2": [9.69, 2.87, 1.45], "O3": [8.08, 9.52, 4.26], "O4": [0.43, 6.87, 7.25], "O5": [6.58, 5.36, 3.87], "O6": [7.07, 0.87, 1.46], "O7": [7.52, 3.92, 6.36], "O8": [5.19, -0.93, 2.92], "O9": [7.19, 2.65, 3.82], "O10": [8.88, 6.12, 5.21], "O11": [7.05, 2.69, 9.05], "O12": [3.0, 1.27, 5.42], "O13": [4.78, 1.73, 2.46], "O14": [0.93, 8.01, 1.34], "O15": [8.18, -0.38, 10.66], "O16": [4.66, 0.26, 7.65], "O17": [10.14, 4.43, 7.77], "O18": [1.79, -0.39, 3.72], "O19": [7.83, 6.13, 10.12], "O20": [3.42, 10.36, 5.35], "O21": [0.75, 3.83, 2.87], "O22": [0.67, 9.39, 8.2], "O23": [5.13, 7.46, 9.71], "O24": [3.5, 4.39, 2.93], "O25": [7.54, 9.97, 1.96], "O26": [10.21, 2.98, 10.03], "O27": [7.76, 8.87, 10.9], "O28": [2.24, 0.09, 9.33], "O29": [3.18, 11.22, 0.6], "O30": [6.79, 10.86, 7.37], "O31": [3.06, 5.73, 0.04], "O32": [0.88, 8.82, 4.51], "O33": [1.3, 3.81, 8.76], "O34": [4.83, 3.07, 6.74], "O35": [3.97, 6.83, 6.81], "O36": [10.84, 1.75, 5.72], "O37": [5.46, 8.34, 3.36], "O38": [3.59, 8.27, 0.69], "O39": [1.95, 7.58, 9.74], "O40": [10.67, 0.25, 8.13], "O41": [9.93, 7.79, 8.66], "O42": [2.42, 6.94, 3.24], "O43": [9.62, 3.89, 3.94], "O44": [1.74, 13.85, 0.25], "O45": [2.19, 4.71, 5.31], "O46": [6.28, 3.77, 1.0], "O47": [10.16, 11.2, 3.99], "O48": [0.96, -0.41, 6.83], "O49": [0.28, 11.16, 10.4], "O50": [0.02, 6.1, 3.89], "O51": [5.96, 10.94, -0.27], "O52": [9.46, 11.41, 1.33], "O53": [9.42, 10.22, 6.47], "O54": [11.48, 5.94, 9.88], "O55": [5.78, 5.48, 8.02], "O56": [9.65, 5.66, 1.39], "O57": [6.95, 8.0, 7.32], "O58": [5.99, 10.86, 4.99], "O59": [8.29, 12.49, 5.51], "O60": [6.77, 7.04, 0.91], "O61": [4.46, 1.14, -0.2], "O62": [4.41, 9.28, 7.78], "O63": [10.13, 8.52, 2.48], "Sr64": [3.89, 3.49, 0.31], "Sr65": [10.22, 7.59, -0.14], "Sr66": [6.01, 0.56, 9.74], "Sr67": [2.36, 1.96, 3.14], "Sr68": [8.29, 5.99, 7.67], "Sr69": [3.59, 9.28, 10.15], "Sr70": [4.72, 6.38, 1.99], "Sr71": [8.01, 7.13, 2.96], "Sr72": [2.77, 2.01, 7.79], "Sr73": [3.09, 5.48, 8.91], "Sr74": [3.0, 9.61, 2.59], "Sr75": [2.31, 8.43, 6.42], "Sr76": [10.79, 1.31, -0.15], "Sr77": [4.66, 5.04, 5.36], "Sr78": [9.36, 1.48, 3.55], "Sr79": [5.55, 1.36, 5.23], "Sr80": [10.24, 8.23, 5.43], "Sr81": [8.5, 9.7, 8.68], "Sr82": [-0.11, 4.65, 6.13], "Sr83": [9.02, 2.29, 7.72], "Sr84": [8.36, 4.29, -0.25], "Ti85": [6.25, 9.88, 3.34], "Ti86": [-0.22, 4.34, 9.6], "Ti87": [1.97, 5.11, 3.6], "Ti88": [6.66, 7.31, 10.78], "Ti89": [2.22, 7.31, 0.08], "Ti90": [5.35, 7.49, 7.83], "Ti91": [0.61, 7.66, 3.21], "Ti92": [0.2, 7.6, 8.84], "Ti93": [10.5, 12.01, 5.73], "Ti94": [10.42, 4.31, 2.32], "Ti95": [2.57, 0.51, -0.16], "Ti96": [5.1, 0.06, 1.31], "Ti97": [4.94, 10.64, 6.63], "Ti98": [9.34, 10.14, 2.73], "Ti99": [2.25, -0.34, 5.41], "Ti100": [7.82, 10.8, 5.8], "Ti101": [5.7, 3.65, 8.21], "Ti102": [7.86, 11.07, 0.25], "Ti103": [7.96, 4.55, 4.74], "Ti104": [6.44, 2.46, 2.19], "As105": [0.48, 11.2, 8.55]}}, "gap_in_hse06_ev": 4.64, "gap_in_r2scan_ev": 3.29, "levels": [{"charges": "+1/0", "above_valence_edge_in_hse06_ev": 3.69, "below_conduction_edge_in_hse06_ev": 0.95, "above_valence_edge_in_r2scan_ev": 2.74}, {"charges": "0/−1", "above_valence_edge_in_hse06_ev": 2.17, "below_conduction_edge_in_hse06_ev": 2.47, "above_valence_edge_in_r2scan_ev": 1.41}, {"charges": "+1/−1", "above_valence_edge_in_hse06_ev": 2.93, "below_conduction_edge_in_hse06_ev": 1.71, "above_valence_edge_in_r2scan_ev": 2.08}], "vertical_levels": [{"from_charge": "0", "to_charge": "+1", "above_valence_edge_in_hse06_ev": 1.24, "below_conduction_edge_in_hse06_ev": 3.4}, {"from_charge": "0", "to_charge": "−1", "above_valence_edge_in_hse06_ev": 4.26, "below_conduction_edge_in_hse06_ev": 0.38}, {"from_charge": "−1", "to_charge": "0", "above_valence_edge_in_hse06_ev": 0.48, "below_conduction_edge_in_hse06_ev": 4.16}], "u_by_charge_in_hse06_ev": {"0": -1.53}, "states_in_hse06": [{"charge": "+1", "unpaired_electrons": 0, "lowest_of_the_charges_tried_at_fermi_levels": "below 2.93 eV", "formation_energy_in_r2scan_ev": 4.26, "correction_included_in_hse06_ev": 0.11, "bonds_of_the_added_As": "O at 1.68, O at 1.68, O at 1.71, O at 1.71 Å", "unpaired_electrons_tried_in_either_method": [0], "starts": {"HSE06": 1, "r²SCAN": 7}, "largest_force_ev_per_angstrom": 0.036, "relaxed_positions_of_atoms_that_moved_over_0.15_angstrom": {"O12": [3.15, 1.31, 5.38], "O22": [0.57, 9.53, 8.18], "O28": [2.2, -0.16, 9.35], "O36": [10.7, 1.63, 5.89], "O40": [10.94, 0.05, 8.27], "O48": [1.1, -0.32, 6.67], "O49": [0.29, 11.0, 10.54], "O53": [9.4, 10.41, 6.43], "O59": [7.96, 12.6, 5.39], "Sr79": [5.68, 1.43, 5.3], "Ti93": [10.64, 11.85, 5.71], "Ti95": [2.7, 0.52, -0.08], "Ti99": [2.4, -0.29, 5.34], "As105": [0.49, 11.07, 8.85]}}, {"charge": "0", "unpaired_electrons": 1, "carriers": "on or beside the defect", "formation_energy_in_r2scan_ev": 7.0, "bonds_of_the_added_As": "O at 1.76, O at 1.77, O at 1.88, O at 1.89 Å", "atoms_with_most_spin": [{"atom": "As105", "spin": 0.32}, {"atom": "O40", "spin": 0.26, "from_the_added_atom_angstrom": 1.9, "bonds": "As at 1.89, Ti at 2.03, Sr at 2.65 Å"}, {"atom": "O22", "spin": 0.23, "from_the_added_atom_angstrom": 1.9, "bonds": "As at 1.88, Ti at 1.99, Sr at 2.64, Sr at 2.87 Å"}], "unpaired_electrons_tried_in_either_method": [1], "starts": {"HSE06": 1, "r²SCAN": 12}, "largest_force_ev_per_angstrom": 0.044, "relaxed_positions_of_atoms_that_moved_over_0.15_angstrom": {"O4": [0.36, 7.02, 7.25], "O22": [1.11, 9.38, 8.52], "O28": [2.01, 0.01, 9.33], "O39": [2.02, 7.38, 9.76], "O40": [10.81, 0.36, 8.17], "O41": [10.06, 7.97, 8.76], "O48": [1.01, -0.41, 6.64], "O49": [0.18, 11.13, 10.52], "O59": [8.09, 12.58, 5.47], "Sr79": [5.68, 1.41, 5.33], "As105": [0.34, 11.07, 8.76]}}, {"charge": "−1", "unpaired_electrons": 0, "carriers": "on or beside the defect", "lowest_of_the_charges_tried_at_fermi_levels": "above 2.93 eV", "formation_energy_in_r2scan_ev": 8.41, "correction_included_in_hse06_ev": 0.1, "bonds_of_the_added_As": "O at 1.80, O at 1.80, O at 1.80, Sr at 3.52 Å", "other_minima": [{"uncorrected_energy_over_this_in_hse06_ev": 0.06, "unpaired_electrons": 0}], "unpaired_electrons_tried_in_either_method": [0, 2], "starts": {"HSE06": 2, "r²SCAN": 29}, "largest_force_ev_per_angstrom": 0.044, "relaxed_positions_of_atoms_that_moved_over_0.15_angstrom": {"O1": [4.1, 3.44, 9.38], "O2": [9.89, 2.89, 1.45], "O4": [0.69, 6.75, 7.35], "O7": [7.46, 4.01, 6.24], "O9": [7.07, 2.68, 3.73], "O11": [6.91, 2.69, 9.14], "O13": [4.68, 1.7, 2.31], "O14": [1.0, 7.92, 1.47], "O19": [7.98, 6.18, 10.13], "O21": [0.84, 3.91, 3.17], "O22": [1.34, 9.16, 8.71], "O23": [5.32, 7.52, 9.71], "O24": [3.57, 4.47, 3.33], "O26": [10.07, 3.07, 10.08], "O28": [2.06, -0.18, 9.37], "O29": [3.22, 11.08, 0.54], "O31": [2.79, 5.49, 0.66], "O32": [0.67, 8.85, 4.71], "O33": [1.19, 3.64, 8.92], "O35": [4.2, 6.79, 6.67], "O36": [10.65, 1.88, 5.65], "O38": [3.62, 8.05, 0.74], "O39": [2.15, 7.01, 9.8], "O40": [10.42, 0.65, 8.04], "O41": [10.19, 7.94, 8.37], "O42": [2.39, 7.08, 3.62], "O45": [2.19, 4.87, 5.63], "O47": [10.01, 11.3, 3.99], "O48": [1.0, -0.11, 6.7], "O49": [0.24, 10.91, 10.57], "O53": [9.38, 10.4, 6.44], "O59": [7.96, 12.61, 5.44], "O61": [4.37, 1.03, -0.3], "Sr64": [3.8, 3.41, 0.16], "Sr65": [10.31, 7.66, -0.04], "Sr69": [3.52, 9.03, 10.13], "Sr70": [4.84, 6.27, 2.04], "Sr72": [2.65, 1.75, 7.83], "Sr73": [2.83, 5.29, 8.23], "Sr75": [2.44, 8.23, 6.19], "Sr77": [4.88, 4.93, 5.39], "Sr80": [10.16, 8.26, 5.66], "Sr83": [8.84, 2.37, 7.64], "Ti87": [2.04, 5.22, 3.89], "Ti89": [2.23, 7.06, 0.21], "Ti91": [0.55, 7.72, 3.35], "Ti92": [0.41, 7.44, 8.93], "Ti93": [10.52, 12.17, 5.92], "Ti101": [5.56, 3.65, 8.37], "As105": [0.45, 10.72, 8.79]}}]}